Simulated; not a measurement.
{"formula": "SnV2Br6", "space_group": "C2/m", "property": "band gap", "method": {"name": "HSE06, without phonons or spin–orbit coupling, but for the values that name the coupling", "program": "dft", "known_error": "In our tests on 44 magnetic insulators of 3d metals, HSE06 missed the measured gap, mostly an edge of absorption, by 0.7 eV on average, and was usually too wide."}, "notes": ["HSE06's band edges were sought on its k-mesh, at points where the ground state's bands lie at or near their edges, and where its own levels pointed to a narrower gap. So a place that symmetry doesn't fix is usually taken from those bands, and is only rough.", "Excitations within a partly filled d shell can absorb light far below this gap.", "That is with the moments along c, and is only an estimate, since a magnet's band edges may be other states in the two methods.", "Coordinates of k are in the reciprocal axes of the conventional cell.", "The remaining notes are on the crystal's structure and ground state.", "r²SCAN+U+rVV10 can choose the wrong magnetic order, or give one to a crystal that really has none."], "structure": {"cell": {"a": 14.521, "b": 3.915, "c": 9.343, "beta": 103.11}, "sites": [["Sn", "2a", 0, 0, 0], ["V", "4i", 0.3265, 0, 0.6562], ["Br", "4i", 0.0455, 0, 0.3268], ["Br", "4i", 0.3014, 0, 0.3663], ["Br", "4i", 0.3441, 0, 0.9461]], "relaxed_in": "r²SCAN+U+rVV10 (U = 1 eV on V)", "starting_structure": "a calculated one from the Alexandria database"}, "values": {"band_gap_eV": 3.02, "gap_type": "indirect", "valence_top_at": "zone-boundary point k = (1, 0, −0.5)", "conduction_bottom_at": "near k = (0, 0.37, 0.41)", "least_direct_gap_eV": 3.2, "least_direct_gap_at": "zone-boundary point k = (1, 0, −0.5)", "band_gap_with_spin_orbit_eV": 2.99, "sizes_of_the_largest_moments_within_atomic_spheres_μB": {"V": 2.6}}, "ground_state": {"method": "r²SCAN+U+rVV10", "program": "dft", "energy_above_hull_meV_per_atom": 42, "band_gap_eV": 2.43, "band_gap_with_spin_orbit_eV": 2.39, "magnetic_order": "antiferromagnetic"}, "notes_on_the_results": {"notes": ["The gap with spin–orbit coupling is HSE06's, less the 0.03 eV that the coupling takes from the gap in r²SCAN+U+rVV10 on this structure."]}, "run_times": {"this_property": ["HSE06 single point with band energies (9 atoms, 36 k-points, bands at 7 k-points, spin-polarised): 60 s on 16 vCPUs (Intel Xeon)."]}}